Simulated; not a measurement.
{"formula": "Co3Al2Si3O12", "space_group": "Ia-3d", "property": "relaxed structure and ground state", "method": {"name": "vdW-DF-cx", "program": "VASP 6.6.1", "in_general": "The crystal is relaxed with density functional theory in VASP, a plane-wave PAW code, using vdW-DF-cx, a nonlocal van der Waals functional, with spin. DFT starts from a learned potential's guess (PET-MAD or PET-OMat) where that lies near the starting structure, and from the starting structure too where the guess goes far. A few collinear magnetic orders are tried wherever a moment survives, and the relaxation keeps the starting symmetry unless such an order lowers it. All this is at 0 K, for perfectly ordered crystals, without zero-point energy, spin–orbit coupling or a Hubbard U. VASP gives the energies, forces and stresses, and our own optimiser moves the atoms and the cell, with the stress corrected for the finite cutoff.", "caveats": ["This functional's exchange is a GGA's, which makes a magnetic insulator's gap far too narrow, or closes it. In our test rev-vdW-DF2 gave NiCl₂ 1.0 eV, where HSE06 gave 4.2."]}, "notes": ["This functional's exchange is a GGA's, which makes a magnetic insulator's gap far too narrow, or closes it. In our test rev-vdW-DF2 gave NiCl₂ 1.0 eV, where HSE06 gave 4.2."], "values": {"volume_Å3_per_atom": 9.38, "density_g_per_cm3": 4.49, "formation_energy_eV_per_atom": -2.242, "band_gap_eV": 0.92, "least_direct_gap_eV": 0.92, "magnetic_order": "antiferromagnetic", "net_spin_moment_μB_per_formula_unit": 0.0, "largest_atomic_spin_moment_μB": 2.54}, "structure": {"cell": {"a": 11.449}, "sites": [["Co", "24c", 0.125, 0, 0.25], ["Al", "16a", 0, 0, 0], ["Si", "24d", 0.375, 0, 0.25], ["O", "96h", 0.0334, 0.0533, 0.6527]], "relaxed_in": "vdW-DF-cx", "starting_structure": "a measured one from the Crystallography Open Database", "before_relaxation": {"space_group": "Ia-3d", "cell": {"a": 11.46}, "sites": [["Co", "24c", 0.125, 0, 0.25], ["Al", "16a", 0, 0, 0], ["Si", "24d", 0.375, 0, 0.25], ["O", "96h", 0.0336, 0.0512, 0.6529]]}}, "measured": ["Measured at an unlisted temperature: a = 11.460 Å (Ross et al., American Mineralogist 81, 61, 1996; COD 9001715). The relaxed volume is 0.3% smaller. In the measured cell, the relaxed fractional coordinates put every atom within 0.03 Å of its measured place."], "notes_on_the_results": {"notes": ["Relaxed Co₃Al₂Si₃O₁₂: space group Ia-3d, 80 atoms in the primitive cell, 9.38 Å³ per atom, 4.49 g/cm³", "Neighbours: Co has 8 O (4 at 2.21 and 4 at 2.31 Å). Al has 6 O at 1.89 Å [AlO₆ octahedron]. Si has 4 O at 1.65 Å [SiO₄ tetrahedron, angles 101 to 114°]. O has 1 Si at 1.65 Å, 1 Al at 1.89 Å (Si–O–Al 129°) and 2 Co at 2.21 and 2.31 Å. The shortest Co–Si distance is 2.86 Å, Co–Al 3.20 Å, Al–Si 3.20 Å, Co–Co 3.51 Å and Si–Si 3.51 Å.", "Formation energy: −2.242 eV per atom, from ferromagnetic hcp Co (space group P6_3/mmc), fcc Al (space group Fm-3m), Si (space group Fd-3m) and O₂ molecules.", "Magnetism: antiferromagnetic, with no net moment. Spins are parallel out to 3.51 Å, and opposed in all of the Co–Co pairs at 5.35 Å and in all at 5.72 Å. The moments within atomic spheres, whose radii are about 0.4 of each atom's shortest bond and so grow with it, are Co ±2.54, O ±0.07 μB. A doubled cell would be over our limit of 80 atoms, so spins that are one cell apart were parallel in every start.", "This is the lowest state found from four collinear starts. On the structure relaxed from parallel spins, rougher runs with fewer k-points give the states these energies in meV per Co, by the share of Co–Co pairs that are opposed: this order (none at 3.51 Å and all at 5.35 Å), −5.0; parallel, 0; half at 3.51 Å and half at 5.35 Å, +0.9; no moments, +1820. With the full k-points, and relaxed only where that promised a gain, this state lies 5.0 meV per Co below parallel spins. Relaxing this order promised next to no gain, so its structure is the one to which the parallel start relaxed. In the list, the state at +1820 is a metal.", "Band gap (vdW-DF-cx): 0.92 eV, direct, at H."]}, "run_times": {"this_calculation": ["The learned potential PET-OMat, first guess at the structure, which DFT may not use (80 atoms): 12 s on 4 vCPUs (Intel Xeon).", "VASP, vdW-DF-cx single point, 8 runs (80 atoms): from 3.9 min (3×3×3 k-mesh, light settings) to 26 min (32 k-points, spin-polarised) on 32 vCPUs (AMD EPYC), summing to 1.7 h.", "The learned potential PET-OMat, finite-difference Hessian to precondition DFT's relaxation (80 atoms): 16 s on 4 vCPUs (AMD EPYC).", "VASP, vdW-DF-cx relaxation (80 atoms, 3×3×3 k-mesh, spin-polarised, 5 steps): 39 min on 32 vCPUs (AMD EPYC).", "VASP, vdW-DF-cx single point with band energies (80 atoms, 3×3×3 k-mesh, bands at 22 k-points, spin-polarised): 1.8 h on 32 vCPUs (AMD EPYC).", "Together these used 135 vCPU-hours."]}}